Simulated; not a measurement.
{"material": "HfOs on GaN(0001)", "family": "contacts to nitride semiconductors", "design": {"semiconductor": "GaN", "face": "(0001)", "contact": "HfOs"}, "name": "HfOs on GaN(0001)", "semiconductor": "GaN", "semiconductor_face": "(0001)", "contact": "HfOs", "contact_structure": "relaxed from COD 1523505", "contact_space_group": "Pm-3m", "spin": "none, so any magnetic order is left out", "terminating_element": null, "segregated_element": null, "method": "Periodic cells of alternating semiconductor and contact, each with two interfaces and its own orientation of the contact, which takes the strain. The learned potential PET-MAD chose each cell's endings and arrangement. Our DFT code then relaxed all but the semiconductor's middle in r²SCAN (PAW, 480 eV). A barrier joins r²SCAN's Fermi level to the bulk's HSE06 band edges through the electrostatic potential in that middle, with spin–orbit coupling in the valence edge. It is the named face's, and the interface energy is the mean of that face's and the opposite one's. The interface energy is against the bulk semiconductor and the strained contact, whose strain energy is the learned potential's, at the chemical potentials given, which are in the middle of any range that is left free, and against the pure element for any added atoms. That with no reservoir has each cell at the potentials that favour it least, of those that the two crystals allow. A relaxation has settled once its forces are under 0.12 eV/Å and the next step promises under 0.03 eV, or once they are under 0.35 eV/Å and two steps have gained under 0.03 eV.", "check_against_measurements": {"summary": "This method failed its comparison with measurements on such contacts. Against published electron barriers of 13 contacts on GaN and AlN, it was 1.16 eV off (root mean square), though studies of n-type and p-type layers differ by more than that among themselves. Within one study, the difference between two contacts was 1.00 eV off, which is worse than the 0.42 eV of predicting none. AlGaN₂, BN, most compounds and interface energies are unchecked. That comparison came before the search was made to favour stoichiometric faces, and a rerun of most of its cases was still worse than predicting none. The calculated gaps of GaN and AlN are 3.15 and 5.61 eV, against a measured 3.43 (Liu et al., MRS Proceedings) and 6.02 (Physical Review B 82, 075208, 2010). So these values are this method's, and aren't known to be a real contact's.", "properties": {}}, "notes": ["with one cell, the barrier is that of the arrangement found, and another search could give a different one", "on this polar face the barrier is rough, as the potential's slope in the semiconductor's middle is followed in a straight line to the face", "every interface is clean and at 0 K; the search lets the outer 3 to 4 Å of each crystal mix, which for a reactive metal can take up most or all of the contact, as that may be only 11 Å thick", "the search is short and can miss the lowest arrangement, and the barriers have no image lowering or band bending", "the k-mesh is shifted to leave out the zone's centre, so states at a band's very edge aren't sampled; a negative barrier means that the Fermi level lies in the band, and its size is rough", "VASP supplied the band edges' small steps from the k-mesh to the true extrema, and the spin–orbit shift", "in choosing the cells, any more or less N than a stoichiometric face has was priced at whichever end of the semiconductor's range of chemical potentials favours it least", "the search could add or remove outer atoms, so the element that meets the contact needn't be the one that usually ends this face"], "caution": "Some of these results are doubtful; see the notes after them.", "electron_barrier_eV": 0.67, "hole_barrier_eV": 2.49, "hse06_band_gap_eV": 3.15, "interface_energy_J_per_m2": 1.51, "interface_energy_with_no_reservoir_J_per_m2": 2.52, "values_are": "means over the cells", "cells_without_a_result": 0, "barrier_standard_error_eV": 0.27, "barrier_standard_error_is": "from the 0.27 eV by which such a contact's cells usually scatter", "chemical_potentials_against_the_elements_eV": {"Ga": -0.65, "N": -0.65, "Hf": -0.77, "Os": -0.77}, "cells": [{"contact_face": "(111)", "contact_strains_percent": [6.2, 6.2], "area_angstrom2": 61.6, "formula": "Ga56Hf25N62Os20", "electron_barrier_eV": 0.67, "hole_barrier_eV": 2.49, "interface_energy_J_per_m2": 1.51, "rough_electron_barrier_at_the_opposite_face_eV": 0.75, "k_mesh": [4, 4, 1], "largest_force_eV_per_angstrom": 0.103, "relaxation_settled": true, "thickest_mixed_layer_angstrom": 1.1, "contact_atoms": 45, "contact_atoms_over_3.6_angstrom_from_the_semiconductors": 25, "structure_from_the_learned_potential": {"lattice_angstrom": [[-1.594, 8.284, 0.0], [-6.377, -5.523, 0.0], [-1.634, -1.351, 35.736]], "species": ["Os", "Os", "Os", "Hf", "Hf", "Hf", "Os", "Os", "Os", "N", "Hf", "Hf", "Hf", "Hf", "N", "N", "N", "N", "N", "N", "N", "Ga", "Ga", "Ga", "Ga", "Ga", "Ga", "Ga", "N", "N", "N", "N", "N", "N", "N", "Ga", "Ga", "Ga", "Ga", "Ga", "Ga", "Ga", "N", "N", "N", "N", "N", "N", "N", "Ga", "Ga", "Ga", "Ga", "Ga", "Ga", "Ga", "N", "N", "N", "N", "N", "N", "N", "Ga", "Ga", "Ga", "Ga", "Ga", "Ga", "Ga", "N", "N", "N", "N", "N", "N", "N", "Ga", "Ga", "Ga", "Ga", "Ga", "Ga", "Ga", "N", "N", "N", "N", "N", "N", "N", "Ga", "Ga", "Ga", "Ga", "Ga", "Ga", "Ga", "N", "N", "N", "N", "N", "N", "N", "Ga", "Ga", "Ga", "Ga", "Ga", "Ga", "Ga", "Ga", "N", "N", "N", "Ga", "N", "N", "Ga", "Ga", "Ga", "N", "Ga", "N", "Ga", "N", "N", "Hf", "N", "N", "Hf", "Hf", "N", "Os", "Os", "Hf", "Hf", "Hf", "Os", "Os", "Os", "Hf", "Hf", "Hf", "Os", "Os", "Os", "Hf", "Hf", "Hf", "Os", "Os", "Os", "Hf", "Hf", "Hf", "Os", "Os", "Os", "Hf", "Hf", "Hf"], "cartesian_positions_angstrom": [[-3.727, 4.99, -15.679], [-5.4, 0.348, -15.66], [-0.6, 1.325, -15.619], [-5.873, 3.162, -14.853], [-2.817, -0.509, -14.768], [-1.147, 4.007, -14.693], [-3.432, 2.234, -13.981], [-1.418, 6.884, -13.969], [-4.694, -2.474, -13.922], [-1.581, -0.902, -13.076], [-5.49, 0.432, -12.913], [-3.668, 5.373, -12.924], [-1.823, 1.045, -12.305], [-6.377, 3.703, -11.955], [-6.288, -0.006, -10.846], [-3.206, 5.477, -10.765], [-3.128, 0.109, -10.774], [-1.625, 2.66, -10.717], [-6.356, -5.401, -10.734], [-4.924, 2.814, -10.697], [-4.769, -2.863, -10.664], [-1.546, 4.553, -10.254], [-4.708, -0.959, -10.171], [-1.571, -0.952, -10.124], [-3.297, 1.914, -10.008], [-6.422, 1.726, -9.974], [-4.719, 4.639, -9.902], [-6.438, -3.603, -9.87], [-1.574, 4.597, -8.217], [-4.757, -0.929, -8.186], [-1.581, -0.92, -8.165], [-3.222, 1.858, -8.089], [-6.396, 1.822, -8.077], [-4.762, 4.604, -8.019], [-6.381, -3.667, -7.994], [-3.182, -0.006, -7.49], [-6.366, -0.045, -7.487], [-3.13, 5.531, -7.47], [-1.625, 2.798, -7.446], [-0.018, -0.008, -7.431], [-4.767, -2.73, -7.422], [-4.804, 2.753, -7.408], [-4.776, -2.751, -5.495], [-6.371, -0.012, -5.538], [-3.184, -0.002, -5.538], [-4.791, 2.757, -5.487], [-0.004, -0.003, -5.501], [-1.604, 2.771, -5.51], [-3.171, 5.526, -5.527], [-6.378, -3.676, -4.865], [-1.587, 4.606, -4.858], [-4.776, -0.912, -4.86], [-6.383, 1.829, -4.86], [-1.598, -0.921, -4.861], [-3.188, 1.836, -4.862], [-4.772, 4.608, -4.862], [-6.377, -3.682, -2.917], [-1.594, 4.602, -2.917], [-4.783, -0.92, -2.917], [-6.377, 1.841, -2.917], [-1.594, -0.92, -2.917], [-3.188, 1.841, -2.917], [-4.783, 4.602, -2.917], [-4.783, -2.761, -2.277], [-6.377, 0.0, -2.277], [-3.188, 0.0, -2.277], [-4.783, 2.761, -2.277], [0.0, 0.0, -2.277], [-1.594, 2.761, -2.277], [-3.188, 5.522, -2.277], [-4.783, -2.761, -0.32], [-6.377, 0.0, -0.32], [-3.188, 0.0, -0.32], [-4.783, 2.761, -0.32], [0.0, 0.0, -0.32], [-1.594, 2.761, -0.32], [-3.188, 5.522, -0.32], [-6.377, -3.682, 0.32], [-1.594, 4.602, 0.32], [-4.783, -0.92, 0.32], [-6.377, 1.841, 0.32], [-1.594, -0.92, 0.32], [-3.188, 1.841, 0.32], [-4.783, 4.602, 0.32], [-6.377, -3.682, 2.277], [-1.594, 4.602, 2.277], [-4.783, -0.92, 2.277], [-6.377, 1.841, 2.277], [-1.594, -0.92, 2.277], [-3.188, 1.841, 2.277], [-4.783, 4.602, 2.277], [-4.783, -2.761, 2.917], [-6.377, 0.0, 2.917], [-3.188, 0.0, 2.917], [-4.783, 2.761, 2.917], [0.0, 0.0, 2.917], [-1.594, 2.761, 2.917], [-3.188, 5.522, 2.917], [-4.758, -2.765, 4.883], [-6.359, -0.004, 4.908], [-3.203, 0.015, 4.92], [-4.787, 2.75, 4.909], [-0.014, -0.024, 4.868], [-1.611, 2.782, 4.879], [-3.191, 5.531, 4.85], [-6.382, -3.688, 5.391], [-1.612, 4.639, 5.495], [-4.776, -0.941, 5.536], [-6.395, 1.84, 5.517], [-1.616, -0.94, 5.504], [-3.181, 1.861, 5.538], [-4.741, 4.599, 5.505], [-0.189, 0.083, 8.062], [-6.393, -3.698, 7.301], [-1.619, 4.696, 7.431], [-4.689, 4.569, 7.451], [-3.176, 5.543, 8.436], [-6.44, 1.845, 7.534], [-1.67, -0.955, 7.447], [-4.767, -3.023, 7.992], [-1.416, 2.902, 7.994], [-4.843, 2.778, 8.096], [-3.143, 1.901, 7.612], [-6.392, -0.037, 8.079], [-4.768, -1.013, 7.614], [-3.164, 0.02, 8.098], [-1.033, 3.101, 9.909], [-4.769, -3.489, 9.922], [-7.113, 1.85, 10.322], [-6.237, -0.079, 10.081], [-5.041, 2.562, 10.088], [-4.563, -1.497, 10.272], [-2.898, 2.354, 10.303], [-3.217, 0.184, 10.108], [-6.492, -3.827, 11.105], [-4.863, 0.895, 11.358], [-0.844, 4.437, 11.763], [-5.378, 3.94, 11.736], [-2.123, -0.149, 11.961], [-7.476, 1.804, 12.889], [-4.44, -1.812, 12.902], [-2.751, 2.599, 12.915], [-3.274, 5.442, 13.764], [-4.897, 0.879, 13.892], [-6.454, -3.727, 13.791], [-7.05, -0.988, 14.658], [-2.212, -0.091, 14.69], [-5.397, 3.667, 14.652], [-4.343, -1.907, 15.598], [-7.558, 1.785, 15.574], [-2.744, 2.719, 15.606], [-3.285, 5.464, 16.446], [-4.882, 0.865, 16.52], [-6.483, -3.743, 16.494], [-7.009, -0.984, 17.392], [-2.222, -0.053, 17.42], [-5.418, 3.635, 17.385], [-4.356, -1.904, 18.27], [-7.532, 1.782, 18.25], [-2.762, 2.711, 18.326], [-3.289, 5.467, 19.193], [-4.852, 0.856, 19.187], [-6.503, -3.735, 19.226]]}, "structure_relaxed_in_r2scan": {"lattice_angstrom": [[-1.594, 8.284, 0.0], [-6.377, -5.523, 0.0], [-1.558, -1.359, 35.767]], "species": ["Os", "Os", "Os", "Hf", "Hf", "Hf", "Os", "Os", "Os", "N", "Hf", "Hf", "Hf", "Hf", "N", "N", "N", "N", "N", "N", "N", "Ga", "Ga", "Ga", "Ga", "Ga", "Ga", "Ga", "N", "N", "N", "N", "N", "N", "N", "Ga", "Ga", "Ga", "Ga", "Ga", "Ga", "Ga", "N", "N", "N", "N", "N", "N", "N", "Ga", "Ga", "Ga", "Ga", "Ga", "Ga", "Ga", "N", "N", "N", "N", "N", "N", "N", "Ga", "Ga", "Ga", "Ga", "Ga", "Ga", "Ga", "N", "N", "N", "N", "N", "N", "N", "Ga", "Ga", "Ga", "Ga", "Ga", "Ga", "Ga", "N", "N", "N", "N", "N", "N", "N", "Ga", "Ga", "Ga", "Ga", "Ga", "Ga", "Ga", "N", "N", "N", "N", "N", "N", "N", "Ga", "Ga", "Ga", "Ga", "Ga", "Ga", "Ga", "Ga", "N", "N", "N", "Ga", "N", "N", "Ga", "Ga", "Ga", "N", "Ga", "N", "Ga", "N", "N", "Hf", "N", "N", "Hf", "Hf", "N", "Os", "Os", "Hf", "Hf", "Hf", "Os", "Os", "Os", "Hf", "Hf", "Hf", "Os", "Os", "Os", "Hf", "Hf", "Hf", "Os", "Os", "Os", "Hf", "Hf", "Hf", "Os", "Os", "Os", "Hf", "Hf", "Hf"], "cartesian_positions_angstrom": [[-3.795, 5.006, -15.68], [-5.469, 0.346, -15.686], [-0.696, 1.328, -15.606], [-5.966, 3.152, -14.823], [-2.889, -0.527, -14.766], [-1.234, 4.026, -14.696], [-3.513, 2.22, -13.982], [-1.472, 6.849, -13.99], [-4.785, -2.504, -13.926], [-1.652, -0.889, -13.068], [-5.565, 0.406, -12.952], [-3.718, 5.387, -12.932], [-1.77, 1.11, -12.433], [-6.358, 3.676, -11.941], [-6.298, -0.004, -10.835], [-3.217, 5.484, -10.761], [-3.139, 0.106, -10.76], [-1.623, 2.659, -10.725], [-6.348, -5.415, -10.73], [-4.913, 2.822, -10.635], [-4.767, -2.858, -10.639], [-1.559, 4.551, -10.281], [-4.706, -0.947, -10.184], [-1.586, -0.929, -10.173], [-3.283, 1.896, -10.034], [-6.423, 1.725, -9.971], [-4.717, 4.644, -9.889], [-6.44, -3.604, -9.894], [-1.576, 4.594, -8.203], [-4.761, -0.929, -8.17], [-1.581, -0.921, -8.163], [-3.216, 1.857, -8.08], [-6.397, 1.821, -8.06], [-4.763, 4.607, -7.996], [-6.38, -3.672, -7.996], [-3.18, -0.006, -7.506], [-6.369, -0.047, -7.492], [-3.129, 5.535, -7.478], [-1.624, 2.792, -7.459], [-0.022, -0.011, -7.443], [-4.772, -2.732, -7.433], [-4.798, 2.749, -7.421], [-4.777, -2.753, -5.489], [-6.372, -0.012, -5.527], [-3.183, -0.003, -5.532], [-4.79, 2.757, -5.483], [-0.003, -0.003, -5.497], [-1.602, 2.769, -5.504], [-3.17, 5.527, -5.516], [-6.379, -3.677, -4.874], [-1.588, 4.604, -4.866], [-4.775, -0.914, -4.869], [-6.383, 1.829, -4.869], [-1.598, -0.921, -4.87], [-3.188, 1.834, -4.872], [-4.772, 4.607, -4.873], [-6.377, -3.682, -2.917], [-1.594, 4.602, -2.917], [-4.783, -0.92, -2.917], [-6.377, 1.841, -2.917], [-1.594, -0.92, -2.917], [-3.188, 1.841, -2.917], [-4.783, 4.602, -2.917], [-4.783, -2.761, -2.277], [-6.377, 0.0, -2.277], [-3.188, 0.0, -2.277], [-4.783, 2.761, -2.277], [0.0, 0.0, -2.277], [-1.594, 2.761, -2.277], [-3.188, 5.522, -2.277], [-4.783, -2.761, -0.32], [-6.377, 0.0, -0.32], [-3.188, 0.0, -0.32], [-4.783, 2.761, -0.32], [0.0, 0.0, -0.32], [-1.594, 2.761, -0.32], [-3.188, 5.522, -0.32], [-6.377, -3.682, 0.32], [-1.594, 4.602, 0.32], [-4.783, -0.92, 0.32], [-6.377, 1.841, 0.32], [-1.594, -0.92, 0.32], [-3.188, 1.841, 0.32], [-4.783, 4.602, 0.32], [-6.377, -3.682, 2.277], [-1.594, 4.602, 2.277], [-4.783, -0.92, 2.277], [-6.377, 1.841, 2.277], [-1.594, -0.92, 2.277], [-3.188, 1.841, 2.277], [-4.783, 4.602, 2.277], [-4.783, -2.761, 2.917], [-6.377, 0.0, 2.917], [-3.188, 0.0, 2.917], [-4.783, 2.761, 2.917], [0.0, 0.0, 2.917], [-1.594, 2.761, 2.917], [-3.188, 5.522, 2.917], [-4.76, -2.76, 4.868], [-6.354, 0.002, 4.888], [-3.207, 0.02, 4.894], [-4.785, 2.747, 4.895], [-0.004, -0.019, 4.856], [-1.612, 2.774, 4.865], [-3.187, 5.531, 4.843], [-6.379, -3.686, 5.414], [-1.599, 4.633, 5.492], [-4.772, -0.938, 5.549], [-6.394, 1.84, 5.538], [-1.616, -0.927, 5.497], [-3.184, 1.857, 5.56], [-4.745, 4.595, 5.512], [-0.191, 0.088, 8.091], [-6.386, -3.692, 7.318], [-1.584, 4.676, 7.406], [-4.698, 4.564, 7.44], [-3.142, 5.563, 8.363], [-6.434, 1.834, 7.536], [-1.668, -0.924, 7.416], [-4.76, -3.003, 8.026], [-1.417, 2.897, 8.031], [-4.85, 2.781, 8.136], [-3.149, 1.898, 7.604], [-6.375, -0.051, 8.116], [-4.757, -1.002, 7.578], [-3.162, 0.015, 8.138], [-1.08, 3.088, 9.943], [-4.77, -3.465, 9.929], [-7.118, 1.812, 10.333], [-6.249, -0.103, 10.104], [-5.044, 2.578, 10.109], [-4.55, -1.515, 10.365], [-2.909, 2.31, 10.35], [-3.2, 0.143, 10.137], [-6.484, -3.873, 11.094], [-4.871, 0.891, 11.41], [-0.844, 4.416, 11.774], [-5.419, 3.873, 11.786], [-2.131, -0.157, 12.019], [-7.484, 1.787, 12.901], [-4.441, -1.802, 12.946], [-2.778, 2.591, 12.946], [-3.278, 5.422, 13.753], [-4.91, 0.879, 13.935], [-6.463, -3.734, 13.79], [-7.063, -1.003, 14.679], [-2.212, -0.092, 14.733], [-5.411, 3.672, 14.692], [-4.342, -1.917, 15.624], [-7.565, 1.782, 15.6], [-2.747, 2.702, 15.637], [-3.287, 5.462, 16.456], [-4.88, 0.858, 16.566], [-6.488, -3.752, 16.512], [-7.008, -0.99, 17.395], [-2.218, -0.068, 17.457], [-5.427, 3.624, 17.4], [-4.355, -1.911, 18.291], [-7.534, 1.777, 18.275], [-2.752, 2.696, 18.35], [-3.286, 5.446, 19.203], [-4.869, 0.846, 19.212], [-6.492, -3.743, 19.242]]}}], "notes_on_the_results": {"notes": ["in cell 1 the two interfaces together hold much more N than the semiconductor's formula gives, as the search could add and remove atoms; a real contact with less N to draw on could have another barrier", "the search could add or remove atoms at the chemical potentials given, as if from a reservoir, and the interface energy includes what that gained; had the two crystals been their only source, with pure elements left over, the same cells would give 2.52 J/m², or less if those elements reacted in turn"]}, "run_times": ["structure search with the learned potential PET-MAD (163 atoms): 578 s on 16 vCPUs (AMD EPYC).", "r²SCAN relaxation in our DFT code (163 atoms): 293 s on 16 vCPUs (AMD EPYC).", "r²SCAN single point in our DFT code (163 atoms): 896 s on 16 vCPUs (AMD EPYC)."]}